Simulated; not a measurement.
{"formula": "PbInI2Cl", "space_group": "Cmcm", "property": "relaxed structure and formation energy", "method": {"name": "r²SCAN+rVV10", "program": "dft"}, "notes": ["A learned potential took the relaxation's first steps, and DFT finished it. No distortion of lower symmetry was looked for, except any that an order of spins or orbitals brings, so the crystal may be unstable against one.", "The values with spin–orbit coupling rest on a further run, with no atom moved. All the others leave it out. In our tests on four compounds of Pb, formation energies lay 0.12 eV per atom below measured enthalpies on average without the coupling, and 0.03 below with it.", "The hull is built from a list of measured and predicted phases of these elements, in the same method. Most of those were relaxed by a learned potential and then loosely by DFT, which in a few left the potential's cell as it was.", "Without spin–orbit coupling, which lowers free atoms of Tl, Pb, Bi and Po, the cohesive energy is too high.", "The formation energy is relative to fcc Pb, fcc In, solid I₂ and Cl₂ molecules.", "Our list of phases has no other structure of this formula, so none was compared.", "Without spin–orbit coupling, the gap in r²SCAN+rVV10 of a halide of Tl or Pb is typically about 10% too narrow.", "With spin–orbit coupling a gap in r²SCAN+rVV10 is usually too narrow, so it needn't be nearer the real one than the gap without."], "values": {"formation_energy_eV_per_atom": -0.837, "energy_above_hull_meV_per_atom": 35, "cohesive_energy_eV_per_atom": 2.83, "band_gap_eV": 2.37, "gap_is_direct": false, "least_direct_gap_eV": 2.45, "density_g_per_cm3": 5.52, "volume_Å3_per_atom": 36.75, "magnetic_order": "none", "formation_energy_with_spin_orbit_eV_per_atom": -0.777, "band_gap_with_spin_orbit_eV": 1.72, "least_direct_gap_with_spin_orbit_eV": 1.72, "dimensions_of_bonding": 3, "is_polar": false, "nearest_neighbours_Å": {"Pb–Cl": 2.92, "In–Cl": 3.14, "Pb–I": 3.21}, "neighbours": {"Pb": "2 Cl at 2.92 Å (180° apart) and 4 I at 3.21 Å [PbCl₂I₄ octahedron, angles 86 to 94°]", "In": "2 Cl at 3.14 Å (94° apart) and 6 I (2 at 3.53 and 4 at 3.67 Å)", "I": "2 Pb at 3.21 Å and 3 In (1 at 3.53 and 2 at 3.67 Å)", "Cl": "2 Pb at 2.92 Å and 2 In at 3.14 Å"}, "lowest_mixture_of_other_formulas": [{"formula": "PbICl", "space_group": "Pnma", "share_of_atoms": 0.6, "formation_energy_eV_per_atom": -1.104, "structure_is_from": "the Materials Project"}, {"formula": "InI", "space_group": "Cmcm", "share_of_atoms": 0.4, "formation_energy_eV_per_atom": -0.522, "structure_is_from": "the Materials Project"}], "energy_above_that_mixture_meV_per_atom": 35}, "structure": {"cell": {"a": 4.586, "b": 14.895, "c": 10.758}, "sites": [["Pb", "4a", 0, 0, 0], ["In", "4c", 0, 0.2804, 0.25], ["I", "8f", 0, 0.3557, 0.5611], ["Cl", "4c", 0, 0.9242, 0.25]], "relaxed_in": "r²SCAN+rVV10", "before_relaxation": {"source": "a calculated one from the Alexandria database", "space_group": "Cmcm", "cell": {"a": 4.665, "b": 15.297, "c": 10.898}, "sites": [["Pb", "4a", 0, 0, 0], ["In", "4c", 0, 0.2821, 0.25], ["I", "8f", 0, 0.3578, 0.559], ["Cl", "4c", 0, 0.9249, 0.25]]}}, "notes_on_the_results": {"notes": ["Through its 4 I and 2 Cl, Pb shares edges with 2 Pb and 6 In, and corners with 2 Pb (Pb–Cl–Pb 134°) and 4 In. Through its 6 I and 2 Cl, In shares faces with 2 In, edges with 6 Pb and 4 In, and corners with 4 Pb.", "No moments survive from a start with parallel spins.", "The band gap is indirect, from a point near k = (0, 1, 0.26) to the zone-boundary point k = (0.5, 0.5, 0). The least direct gap lies at a point near k = (0, 1, 0.26). Here k is in the reciprocal axes of the conventional cell."], "on_the_method": {"known_error": "On compounds with a large volume per atom in our tests, it missed measured formation enthalpies by 0.06 eV per atom and volumes by 1.7% on average. Its competing phases and elements may have used any of our builds. Put on one zero, their energies agreed within 0.13 meV per atom in nine of ten, but about one magnetic run in fifty ended in another state."}}, "run_times": {"relaxation_and_ground_state": ["The learned potential PET-MAD, first guess at the structure, which DFT may not use (10 atoms): 13 s on 4 vCPUs (Intel Xeon).", "r²SCAN+rVV10 single point, 2 runs (10 atoms): 8 s (24 k-points) and 21 s (45 k-points, spin-polarised) on 4 vCPUs (Intel Xeon).", "r²SCAN+rVV10 relaxation, 2 runs (10 atoms): 8 s (45 k-points, 7 steps) and 8 s (120 k-points, 2 steps) on 16 vCPUs.", "r²SCAN+rVV10 single point with band energies (10 atoms, 45 k-points, bands at 50 k-points): 9 s on 16 vCPUs (AMD EPYC).", "r²SCAN+rVV10 single point with band energies (10 atoms, 45 k-points, bands at 20 k-points): 17 s on 4 vCPUs (Intel Xeon).", "r²SCAN+rVV10+SOC single point with band energies, 2 runs (10 atoms, 24 k-points): 7 s (bands at 12 k-points) and 7 s (with a search for the band edges over many further k-points) on 16 vCPUs (AMD EPYC).", "Together these used 14 vCPU-minutes."]}}